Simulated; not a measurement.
{"formula": "Hf2(CN2)N2", "space_group": "P-3m1", "property": "doping limits", "method": {"name": "r²SCAN supercells of the charged native defects, at one k-point, corrected for their size, and set against HSE06's band edges", "program": "VASP 6.6.1, with our DFT code for the band edges and the permittivity, and pydefect 0.10.1 for the correction", "known_error": "Where two crystals' limits differed by 0.75 eV or more, the one with the lower value had reached the higher measured carrier density in 26 of 26 p-type pairs, mostly against three oxides, and 36 of 47 n-type ones, and in wide gaps the limits can be too hopeful by 0.7 eV or more."}, "notes": ["The limits are from vacancies of Hf, C and N; the vacancy of a whole CN₂ ion; interstitial Hf, C and N; the antisites N on Hf, N on C, Hf on N and C on N. Net charges are in brackets, with any spin. With its electrons paired, each is taken at its usual charges, or, if it has none, at growing charges of both signs, up to one that is too great for it, and beyond 4 only as far as its ions' full charges lead. Unpaired electrons are tried where one of those states has a level for them. A listed state needn't be the defect's stable one anywhere in the gap, and at a high charge may include carriers that the host traps beside it. No molecular ion was calculated as an interstitial. The supercell has 63 atoms, and its images lie 10.1 Å apart. There, at one mean-value k-point, away from Γ, VASP relaxed 82 defect structures with PBEsol, and then, with r²SCAN, each defect's best at each charge that it held. A relaxation stops, often at its first step in the second functional, once it is predicted to gain under 4 meV more in the first or 8 meV in the second, and that gain is counted. One that runs out of steps may have up to 50 meV left. The size correction (after Kumagai and Oba) uses a static permittivity of 16.9 to 18.3 by axis.", "A limit is the Fermi level at which the first of these native defects costs nothing, and says nothing of whether a dopant dissolves or is shallow.", "The remaining notes are on the crystal's structure and ground state.", "The gap in r²SCAN is typically 20 to 30% too narrow, by our tests."], "values": {"host_band_gap_eV": 3.54, "p_type_limit_above_valence_band_eV": 0.57, "n_type_limit_below_conduction_band_eV": 0.41, "growth_for_these_limits": "the one that needs the least gas"}, "structure": {"cell": {"a": 3.515, "c": 8.04}, "sites": [["Hf", "2d", "1/3", "2/3", 0.3358], ["C", "1a", 0, 0, 0], ["N", "2c", 0, 0, 0.1524], ["N", "2d", "1/3", "2/3", 0.6057]], "relaxed_in": "r²SCAN", "starting_structure": "a calculated one, made by putting other elements into a structure from the Materials Project or the Crystallography Open Database and relaxing it with the learned potential PET-OMat"}, "ground_state": {"method": "r²SCAN", "program": "our DFT code", "energy_above_hull_meV_per_atom": 0, "magnetic_order": "none"}, "notes_on_the_results": {"notes": ["Aligned by the mean electrostatic potential, HSE06's valence-band top lies 0.42 eV below r²SCAN's, and its conduction-band bottom 0.32 eV above r²SCAN's, whose gap is 2.81 eV with the supercell's settings. These values leave out spin–orbit coupling, which hardly changes the ground state's gap. HSE06 can make a gap this wide too narrow, and both limits too hopeful. In our tests the limits were up to 0.7 eV too hopeful in main-group oxides and nitrides, and the gaps fell shortest in salts, while those of titanates and a tantalate were about right. The chemical potentials are bounded by the crystal's competing phases, calculated in our DFT code with r²SCAN at 0 K, and by N₂ at 1000 K and 1 bar, with free energies from CODATA and the NIST-JANAF tables. Any lower form of its own formula is ignored.", "p-type limit: 0.57 eV, counted from the valence-band top into the gap. With the Fermi level there, the N vacancy (3+) costs nothing. This is with chemical potentials, counted from the elements at 0 K, of −4.06 eV for Hf, 0.00 eV for C and −0.23 eV for N, in equilibrium with elemental C and solid Hf₃N₄ from the Materials Project. By these energies the crystal can't form from N₂ at 1000 K and 1 bar (−1.03 eV for N), so the growth that needs the least of that gas is taken, whether or not it is the best. For p-type doping it is usually the worst.", "In that growth, with the Fermi level at the valence-band top, the formation energies, in the order in which the donors would pin it, are −1.70 eV for the N vacancy (3+), −1.96 eV for interstitial C (4+), −0.78 eV for the CN₂ vacancy (2+), −0.67 eV for the N vacancy (2+, spin 1/2), −0.36 eV for interstitial C (3+, spin 1/2), 0.53 eV for interstitial Hf (4+), 0.16 eV for the N vacancy (+), 1.36 eV for interstitial N (3+), 3.98 eV for Hf on N (6+, spin 1/2), 5.07 eV for Hf on N (7+), 3.83 eV for Hf on N (5+), 2.43 eV for interstitial Hf (3+, spin 1/2), 0.97 eV for N on C (+), 3.99 eV for Hf on N (4+, spin 1/2), 2.06 eV for interstitial N (2+, spin 1/2), 1.30 eV for the CN₂ vacancy (+, spin 1/2), 4.87 eV for Hf on N (3+), 4.45 eV for Hf on N (2+, spin 1/2), 2.81 eV for interstitial N (+), 4.58 eV for N on Hf (+) and 5.97 eV for Hf on N (+). Where a defect costs more at a greater charge, by these energies it never takes that charge with the Fermi level in the gap. For a lower form of Hf on N (3+) and a lower form of Hf on N (5+) there is only a rough estimate from PBEsol, by which each would pin the Fermi level later. Around the N vacancy (3+), its 4 nearest Hf (at first 2.08 to 2.17 Å away) move about 0.2 Å outwards.", "n-type limit: 0.41 eV, counted from the conduction-band bottom into the gap. With the Fermi level there, the Hf vacancy (4−) costs nothing. This is in the same growth.", "In that growth, with the Fermi level at the conduction-band bottom, the formation energies, in the order in which the acceptors would pin it, are −1.64 eV for the Hf vacancy (4−), −1.10 eV for interstitial N (3−), −1.18 eV for the C vacancy (4−), −0.10 eV for interstitial N (2−, spin 1/2), 0.19 eV for the Hf vacancy (3−, spin 1/2), 0.57 eV for the C vacancy (3−, spin 1/2), 0.36 eV for C on N (−), 2.32 eV for N on Hf (3−), 3.09 eV for N on Hf (4−, spin 1/2), 3.87 eV for N on Hf (5−), 3.41 eV for the N vacancy (3−), 1.35 eV for interstitial N (−), 3.23 eV for N on Hf (2−, spin 1/2), 6.33 eV for Hf on N (3−), 3.12 eV for the N vacancy (−), 6.81 eV for Hf on N (2−, spin 1/2), 4.64 eV for N on Hf (−) and 9.24 eV for Hf on N (−). Where a defect costs more at a greater charge, by these energies it never takes that charge with the Fermi level in the gap. For N on Hf (7−) and a lower form of Hf on N (−) there is only a rough estimate from PBEsol, by which each would pin the Fermi level later. Around the Hf vacancy (4−), its 7 nearest N (at first 2.08 to 2.51 Å away) move by 0.1 to 0.4 Å outwards.", "N on Hf (3+) and N on Hf (2+) are left out, since each doesn't hold that charge here, and takes electrons from the valence band or from distant atoms. The N vacancy (2−) and the N vacancy (4−) are left out, since each doesn't hold that charge here, and gives electrons to the conduction band or to distant atoms. Whether a defect holds a charge was tested only in PBEsol or r²SCAN, so a state that is left out might be held with the Fermi level between r²SCAN's band edge and HSE06's. One of the runs for the N vacancy (3−) gave no usable energy, so a cheaper form may have been missed. A hole or an electron in a wide orbital that is made of a band's own states is taken to move with that band's edge from r²SCAN to HSE06. The formation energies above include that change, which is 0.84 eV for Hf on N (7+), 0.64 eV for N on Hf (5−) and 0.32 eV for N on Hf (4−, spin 1/2)."]}, "run_times": {"this_property": ["Our DFT code, r²SCAN single point (7 atoms, 144 k-points): 6 s on 4 vCPUs (AMD EPYC).", "Our DFT code, HSE06 single point with band energies (7 atoms, 144 k-points, bands at 1 k-point): 23 s on 16 vCPUs (AMD EPYC).", "Our DFT code, r²SCAN single point with band energies (7 atoms, 243 k-points, bands at 4 k-points): 6 s on 4 vCPUs (AMD EPYC).", "Our DFT code, r²SCAN DFPT Γ-point phonons, permittivity and Born charges with their ground state (7 atoms, 144 k-points, further k-points of its own for the field's response): 16 s on 16 vCPUs (AMD EPYC).", "pydefect, finite-size charge corrections, 121 runs: 2 to 4 s each on 4 vCPUs, summing to 5.1 min.", "Its runs, timed or not, include those on the perfect crystal, and any on an element, but not those behind its hull of competing phases."]}}